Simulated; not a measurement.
{"formula": "YNi3Si3", "space_group": "I4/mmm", "property": "optical response and colour of a metal", "method": {"name": "r²SCAN", "program": "dft", "known_error": "In our tests on 21 metals, its reflectance near 633 nm missed the measured one by 4 percentage points in the median, but by 19 to 28 in copper, TiN and AuAl₂, and in an earlier test by 38 in VN."}, "notes": ["The spectrum is that of independent particles, without local fields or spin–orbit coupling. The free electrons' damping isn't calculated, but taken as 0.1 eV. The transitions between bands are smeared by 0.1 eV, and their lifetimes, which would smooth peaks and dips, are left out.", "A reflectance is a flat surface's at normal incidence, and the colour is that of its mirror reflection in daylight. They and ε are means over polarisations. The film is free-standing and has that mean ε, and the sunlight is AM1.5G. The sphere is far smaller than the wavelength, and a value for a range is a mean over photon energy.", "The lowest plasmon is taken as the first energy at which ε₁ rises through zero with an ε₂ under 2, or under 5 if that zero is sharp. The strongest peak of energy loss can lie far higher. Over 8 eV ε₁ often grazes zero, so the plasmon can be many eV wide, and another zero could have counted. Its energy hasn't been tested against measurement."], "structure": {"cell": {"a": 3.946, "c": 24.386}, "sites": [["Y", "4e", 0, 0, 0.1531], ["Ni", "4e", 0, 0, 0.2983], ["Ni", "8g", 0, 0.5, 0.0529], ["Si", "2a", 0, 0, 0], ["Si", "2b", 0, 0, 0.5], ["Si", "4d", 0, 0.5, 0.25], ["Si", "4e", 0, 0, 0.3918]], "relaxed_in": "r²SCAN", "starting_structure": "a calculated one, made by putting other elements into a structure from the Materials Project or the Crystallography Open Database and relaxing it with the learned potential PET-OMat"}, "values": {"unscreened_plasma_energy_of_free_electrons_eV": 4.99, "least_unscreened_plasma_energy_over_polarisations_eV": 3.32, "polarisation_of_plasmon_and_onset": "across c", "lowest_plasmon_eV": 18.31, "interband_onset_eV": null, "reflectance_percent": {"450 nm": 40, "550 nm": 43, "633 nm": 44, "650 nm": 44}, "permittivity_at_633_nm": {"ε1": 1.5, "ε2": 13}, "interband_ε2": {"0.5 eV": 38, "0.75 eV": 24, "1 eV": 26, "1.25 eV": 16, "1.5 eV": 11, "2 eV": 12, "3 eV": 13, "5 eV": 8.4}, "colour_CIELAB": {"L*": 71, "a*": 2, "b*": 3, "C*": 3}, "sunlight_absorbed_by_an_opaque_piece_percent": 45, "daylight_through_a_10_nm_film_percent": 35, "width_of_hyperbolic_range_eV": 0.0, "absorption_of_a_small_sphere_in_water_um2_per_um3": {"400 to 700 nm": 17, "700 to 1350 nm": 8.7}, "mean_interband_ε2_from_800_to_2500_nm": 22}, "ground_state": {"method": "r²SCAN", "program": "dft", "energy_above_hull_meV_per_atom": 3, "magnetic_order": "none"}, "notes_on_the_results": {"notes": ["The free electrons' plasma energy is 4.99 eV (5.6 across c and 3.3 along c). The plasmon is given for light polarised across c, where the crystal conducts best. That polarisation's ε₁ first rises through zero at 1.75 eV, but with an ε₂ of 10 that is too damped to count as a plasmon. The lowest zero that is sharp, or has little loss, is the plasmon at 18.31 eV.", "For light polarised across c, the ε₂ of the transitions between bands is already over 1 at 0.3 eV, the lowest energy that is looked at, so no onset is given. A clear window, in which it stays under 1 just above the plasmon, is looked for only where the plasmon lies under 5 eV.", "At 633 nm, depending on the polarisation, it reflects 41% across c and 50% along c, a contrast of 8 points by the unrounded values.", "The absorption of a small sphere of it in water has no strong, clear peak between 0.5 and 5 eV, but rises to 48 μm² per μm³ by 5 eV. The sphere's plasmon needs ε₁ near −3.5 and a small ε₂.", "From 6.15 eV to 6.63 eV, ε₁ is negative for one polarisation and positive for another, and that is the widest of several such stretches. But to count as hyperbolic it has to be larger in size than ε₂ in both, and no such range is 0.05 eV wide. Within that stretch it comes nearest at 6.63 eV, where ε is −0.16 + 8.7i across c and 0.20 + 11i along c.", "The remaining notes are on the crystal's structure and ground state.", "By learned potentials' estimate, a mixture with YNi₆Si₆ (from OQMD, space group P-4b2), which is large and not calculated here, lies about 6 meV per atom below the lowest calculated mixture of competing phases. That is too little for an estimate to count, so the energy above the hull may be too low. The estimate rests on a structure that a learned potential relaxed, and DFT didn't."]}, "run_times": {"this_property": ["r²SCAN single point with independent-particle optics (14 atoms, 324 k-points, 162-point k-mesh for the optics, 180 bands, k·p interpolation between the k-points): 2.5 min on 4 vCPUs (AMD EPYC)."]}}